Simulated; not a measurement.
{"formula": "Sr5N2S2", "space_group": "C2/m", "property": "relaxed structure and formation energy", "method": {"name": "r²SCAN+rVV10", "program": "dft"}, "notes": ["A learned potential took the relaxation's first steps, and DFT finished it. No distortion of lower symmetry was looked for, except any that an order of spins or orbitals brings, so the crystal may be unstable against one.", "The hull is built from a list of measured and predicted phases of these elements, in the same method. Most of those were relaxed by a learned potential and then loosely by DFT, which in a few left the potential's cell as it was.", "A label such as Sr1 counts that element's sites, in the structure's order.", "Our list of phases has no other structure of this formula, so none was compared."], "caution": "Some of these results are doubtful; see the notes after them.", "structure": {"cell": {"a": 13.908, "b": 4.908, "c": 8.007, "beta": 125.07}, "sites": [["Sr", "2a", 0, 0, 0], ["Sr", "4i", 0.1209, 0, 0.7383], ["Sr", "4i", 0.3529, 0, 0.6222], ["N", "4i", 0.1115, 0, 0.4177], ["S", "4i", 0.3787, 0, 0.0332]], "relaxed_in": "r²SCAN+rVV10", "before_relaxation": {"source": "a calculated one from the Alexandria database", "space_group": "C2/m", "cell": {"a": 14.047, "b": 4.924, "c": 8.147, "beta": 125.1}, "sites": [["Sr", "2a", 0, 0, 0], ["Sr", "4i", 0.1216, 0, 0.7379], ["Sr", "4i", 0.3543, 0, 0.6232], ["N", "4i", 0.1111, 0, 0.4193], ["S", "4i", 0.3788, 0, 0.0313]]}}, "values": {"formation_energy_eV_per_atom": -1.447, "energy_above_hull_meV_per_atom": 65, "cohesive_energy_eV_per_atom": 4.28, "band_gap_eV": 1.08, "gap_is_direct": false, "least_direct_gap_eV": 1.17, "density_g_per_cm3": 3.94, "volume_Å3_per_atom": 24.86, "magnetic_order": "none", "dimensions_of_bonding": 3, "is_polar": false, "nearest_neighbours_Å": {"Sr–N": 2.49, "Sr–S": 2.95}, "neighbours": {"Sr1": "2 N at 2.76 Å (180° apart) and 4 S at 3.07 Å [SrN₂S₄ octahedron, angles 74 to 106°]", "Sr2": "2 N at 2.49 and 2.71 Å and 3 S (1 at 2.95 and 2 at 3.06 Å) [SrN₂S₃ trigonal bipyramid]", "Sr3": "3 N (2 at 2.56 and 1 at 2.76 Å) and 2 S at 3.10 and 3.12 Å", "N": "6 Sr at 2.49 to 2.76 Å", "S": "7 Sr at 2.95 to 3.12 Å"}, "shortest_distances_of_other_pairs_Å": {"Sr–Sr": 3.34}, "lowest_mixture_of_other_formulas": [{"formula": "SrS", "space_group": "Fm-3m", "share_of_atoms": 0.444, "formation_energy_eV_per_atom": -2.489, "structure_is_from": "the Materials Project"}, {"formula": "Sr2N", "space_group": "R-3m", "share_of_atoms": 0.333, "formation_energy_eV_per_atom": -0.724, "structure_is_from": "the Materials Project"}, {"formula": "SrN", "space_group": "C2/m", "share_of_atoms": 0.222, "formation_energy_eV_per_atom": -0.737, "structure_is_from": "the Materials Project"}], "energy_above_that_mixture_meV_per_atom": 65}, "notes_on_the_results": {"notes": ["Through its 2 N and 4 S, Sr1 shares faces with 6 Sr, edges with 2 Sr, and corners with 12 Sr (Sr–N/S–Sr 111 to 155°). Through its 2 N and 3 S, Sr2 shares a face with 1 Sr, edges with 6 Sr, and corners with 13 Sr (Sr–N/S–Sr 103 to 174°). Through its 3 N and 2 S, Sr3 shares faces with 2 Sr, edges with 6 Sr, and corners with 9 Sr (Sr–N/S–Sr 103 to 174°).", "The formation energy is relative to fcc Sr (ferromagnetic in r²SCAN+rVV10, unlike the real metal; the moments lower that metal by about 8 meV per Sr atom), N₂ molecules and orthorhombic S₈.", "No moments survive from a start with parallel spins.", "The band gap is indirect, from the zone-boundary point k = (0, 0, 0.5) to Γ. The least direct gap lies at Γ. Here k is in the reciprocal axes of the conventional cell.", "At its size, the gap in r²SCAN+rVV10 is typically 20 to 40% too narrow, by our tests, and can be under half the real one."], "on_the_method": {"known_error": "On compounds with a large volume per atom in our tests, it missed measured formation enthalpies by 0.06 eV per atom and volumes by 1.7% on average. Its competing phases and elements may have used any of our builds. Put on one zero, their energies agreed within 0.13 meV per atom in nine of ten, but about one magnetic run in fifty ended in another state."}}, "run_times": {"relaxation_and_ground_state": ["The learned potential PET-MAD, first guess at the structure, which DFT may not use (9 atoms): 15 s on 4 vCPUs (AMD EPYC).", "r²SCAN+rVV10 single point, 2 runs (9 atoms): 22 s (45 k-points, spin-polarised) and 28 s (192 k-points) on 4 vCPUs (Intel Xeon).", "r²SCAN+rVV10 relaxation (9 atoms, 45 k-points, 6 steps): 11 s on 16 vCPUs (Intel Xeon).", "r²SCAN+rVV10 single point with band energies (9 atoms, 45 k-points, bands at 90 k-points): 8 s on 16 vCPUs (Intel Xeon).", "r²SCAN+rVV10 single point with band energies (9 atoms, 45 k-points, bands at 20 k-points): 16 s on 4 vCPUs (Intel Xeon).", "Together these used 10 vCPU-minutes."]}}